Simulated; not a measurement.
{"formula": "Nb2Ge", "space_group": "I4/mcm", "property": "plasma frequency and Fermi velocity", "method": {"name": "r²SCAN", "program": "The DFT code and BoltzTraP2 26.3.1", "known_error": "In our tests on 28 metals, its plasma frequencies missed the measured ones by 13% in the median and were mostly too high, most of all in the magnets Fe and FeSn, at 1.7 and 2.6 times the measured."}, "notes": ["BoltzTraP2 interpolated the bands from 1183 irreducible k-points. The sums over the Fermi surface are at 300 K, without spin–orbit coupling. The plasma frequency is Drude's, unscreened. All electrons are taken to have one mean free path λ, which isn't calculated. Correlations that make electrons heavier are left out."], "caution": "The crystal's structure or ground state is in some doubt; see the notes after the results.", "values": {"plasma_frequency_eV": 3.3, "rms_fermi_velocity_1e5_m_per_s": 3.32, "resistivity_times_mean_free_path_1e-16_ohm_m2": 16.8, "lowest_plasma_frequency_eV": 2.99, "highest_plasma_frequency_eV": 3.84, "resistivity_times_mean_free_path_along_best_axis_1e-16_ohm_m2": 13.0, "resistivity_times_mean_free_path_along_worst_axis_1e-16_ohm_m2": 19.7}, "structure": {"cell": {"a": 6.195, "c": 5.325}, "sites": [["Nb", "8h", 0.1595, 0.6595, 0], ["Ge", "4a", 0, 0, 0.25]], "relaxed_in": "r²SCAN", "starting_structure": "a calculated one from the Alexandria database"}, "ground_state": {"method": "r²SCAN", "program": "dft", "energy_above_hull_meV_per_atom": 85, "magnetic_order": "none"}, "notes_on_the_results": {"notes": ["The plasma frequency is 2.99 eV in the ab plane and 3.84 along c, with a root mean square of 3.30. On their own k-mesh, these sums have 0.64 states per eV and atom at the Fermi level.", "The resistivity times λ is 19.7 × 10⁻¹⁶ Ω m² in the ab plane and 13.0 along c, with a harmonic mean of 16.8.", "The remaining notes are on the crystal's structure and ground state.", "The crystal lies 85 meV per atom above another structure of this formula, one from Alexandria in space group Pnma."]}, "run_times": {"this_property": ["r²SCAN single point with band energies, 5 runs (6 atoms, 8×8×8 k-mesh): from 10 s (bands at 75 k-points) to 17 s (bands at 320 k-points) on 4 vCPUs (AMD EPYC), summing to 70 s.", "r²SCAN single point with band energies, 2 runs (6 atoms, 8×8×8 k-mesh): 7 s (bands at 480 k-points) and 13 s (bands at 1,183 k-points) on 16 vCPUs (AMD EPYC).", "BoltzTraP2, band interpolation and Boltzmann transport, 4 runs (6 atoms, 5 bands): from 4 s (75 irreducible k-points) to 13 s (1,183 irreducible k-points) on 4 vCPUs (AMD EPYC), summing to 27 s.", "Together these used 12 vCPU-minutes."]}}